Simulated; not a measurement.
{"formula": "GeSi", "space_group": "F-43m", "property": "point defect", "of": {"defect": "Sb on Ge's site"}, "method": {"name": "r²SCAN supercell at one k-point, searched from several starting structures in PBEsol, corrected for its size, and set against HSE06's band edges, with the energies of the states that are stable or nearly so from a larger supercell of 128 atoms", "program": "VASP 6.6.1, with our DFT code for the band edges and the permittivity, and pydefect 0.10.1 for the correction", "known_error": "Twenty donors' levels were 0.15 eV from measured ones on average, but the seven deeper than 0.1 eV were 0.4 off and the worst 1.4; formation energies were 0.5 eV off for Schottky and Frenkel pairs, nearly all in halides, and a like calculation of neutral oxygen vacancies was 0.8 eV off; those tests had no larger supercell."}, "notes": ["Charges from +1 to −1 were calculated, in a supercell of 54 atoms whose images lie 11.8 Å apart. There, at one mean-value k-point, away from Γ, VASP relaxed ten defect structures with PBEsol, and then, with r²SCAN, the best at each charge that the defect held. A relaxation stops, often at its first step in the second functional, once it is predicted to gain under 4 meV more in the first or 8 meV in the second, and that gain is counted. One that runs out of steps may have up to 50 meV left. The size correction (after Kumagai and Oba) uses a static permittivity of 13.0.", "Only the nearest neighbours are listed, so longer bonds may be left out."], "caution": "Some of these results are doubtful; see the notes after them.", "values": {"host_band_gap_eV": 1.1, "stable_charges": [1, 0], "further_charges_may_be_stable": true, "transition_levels": [{"charges": "+1/0", "above_valence_band_eV": 1.07, "below_conduction_band_eV": 0.02, "kind": "shallow donor"}], "formation_energy_with_fermi_level_at_valence_band_top_eV": {"+1": 0.35, "0": 1.43}, "formation_energy_with_fermi_level_in_mid_gap_eV": 0.9, "growth_for_these_energies": {"favours_the_defect": "most", "chemical_potentials_from_elements_at_0_K_eV": {"Sb": 0.0, "Ge": 0.0}, "in_equilibrium_with": ["the phases into which the crystal would decompose, in its place", "elemental Ge", "elemental Sb"]}}, "structure": {"cell": {"a": 5.545}, "sites": [["Ge", "4a", 0, 0, 0], ["Si", "4c", 0.25, 0.25, 0.25]], "relaxed_in": "r²SCAN", "starting_structure": "a calculated one from the Materials Project"}, "ground_state": {"method": "r²SCAN", "program": "our DFT code", "energy_above_hull_meV_per_atom": 13, "magnetic_order": "none"}, "notes_on_the_results": {"notes": ["Aligned by the mean electrostatic potential, HSE06's valence-band top lies 0.20 eV below r²SCAN's, and its conduction-band bottom 0.13 eV above r²SCAN's, whose gap is 0.78 eV with the supercell's settings. Unless it is said below, a deep level stays put while those edges move, so its depth changes by that edge's shift.", "With r²SCAN, VASP also relaxed the states that are stable or nearly so in a larger supercell, of 128 atoms whose images lie 15.7 Å apart, and corrected them likewise. That changed their energies by −0.01 eV at +1. The results include those changes, while the structures and any other state's energy are the first cell's. Counting from the valence-band top, the first cell alone gave (+1/0) shallow, about 0.023 eV from the conduction-band bottom by a hydrogen-like model.", "The level (+1/0) is shallow: no deeper state of its electron was found by a search that began in PBEsol, and a hydrogen-like model with a calculated band mass of 0.29 free-electron masses binds it by roughly 0.023 eV.", "At a charge of +1, it has 4 Si at 2.56 Å, where Ge had 4 Si at 2.40 Å.", "These energies put the crystal 13 meV per atom above its competing phases of other formulas, which is within the functional's error, so it is taken as level with them, which narrows the chemical potentials' range or fixes them.", "At a charge of −1 the extra electrons spread widely from each of the search's usual starting structures that settled in PBEsol, whose conduction band lies too low. So four distorted starting structures were relaxed again at a k-point where that band lies 0.15 eV higher. None gave a settled structure with those electrons localised in the gap. A DX centre isn't ruled out.", "Another form of this crystal is 5 meV per atom lower, so this one may be unstable to a distortion that this supercell can't hold.", "The functionals r²SCAN, HSE06 and DD-RSH-CAM agree that this defect can turn positive (a donor level), and that it is stable at a charge of +1 and 0. A level counts here however deep it is, and needn't dope the crystal. Further charges may be stable in each. The one level that can be compared is (+1/0): r²SCAN, HSE06 and DD-RSH-CAM make it shallow by the same hydrogen-like model, and differ by 1% of the gap. These results aren't independent: each hybrid starts from r²SCAN's structures and spins and tries no other charge, and r²SCAN takes HSE06's band edges.", "Across a series of dopants on Ge's site in this crystal, r²SCAN, HSE06 and DD-RSH-CAM mostly agree on the trend of the levels that all three give as values. Among 18 dopants, 131 pairs of those levels have the same charges and lie at least 5% of the gap apart in some functional, and all three put 125 of these pairs in the same order. That leaves out any level that one of them doesn't settle, on which they may agree less. On whether a dopant can turn positive, negative, both or neither anywhere in the gap, they agree for 22 of the 24 whose stable charges all three give.", "The remaining notes are on the crystal's structure and ground state.", "At its size, the gap in r²SCAN is typically 20 to 40% too narrow, by our tests, and can be under half the real one."]}, "run_times": {"this_property": ["Our DFT code, r²SCAN single point (2 atoms, 6×6×6 k-mesh): 2 s on 4 vCPUs (AMD EPYC 9R05).", "Our DFT code, HSE06 single point with band energies (2 atoms, 7×7×7 k-mesh, bands at 3 k-points): 6 s on 16 vCPUs (AMD EPYC).", "Our DFT code, r²SCAN single point with band energies (2 atoms, 432 k-points, bands at 4 k-points): 3 s on 4 vCPUs (Intel Xeon 6975P-C).", "Our DFT code, r²SCAN DFPT Γ-point phonons, permittivity and Born charges with their ground state (2 atoms, 7×7×7 k-mesh, 10×10×10 k-mesh for the density and further k-points of its own for the field's response): 12 s on 4 vCPUs (Intel Xeon 6975P-C).", "pydefect, finite-size charge corrections, 10 runs: 1 to 2 s each on 4 vCPUs (AMD EPYC), summing to 17 s.", "Its runs, timed or not, include those on the perfect crystal, and any on an element, but not those behind its hull of competing phases."]}}